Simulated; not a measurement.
{"formula": "Ag7Ga3", "space_group": "C2/m", "property": "plasma frequency and Fermi velocity", "method": {"name": "r²SCAN", "program": "The DFT code and BoltzTraP2 26.3.1", "known_error": "In our tests on 28 metals, its plasma frequencies missed the measured ones by 13% in the median and were mostly too high, most of all in the magnets Fe and FeSn, at 1.7 and 2.6 times the measured."}, "notes": ["BoltzTraP2 interpolated the bands from 7352 irreducible k-points. The sums over the Fermi surface are at 300 K, without spin–orbit coupling. The plasma frequency is Drude's, unscreened. All electrons are taken to have one mean free path λ, which isn't calculated. Correlations that make electrons heavier are left out."], "structure": {"cell": {"a": 14.629, "b": 4.119, "c": 5.74, "beta": 102.33}, "sites": [["Ag", "2a", 0, 0, 0], ["Ag", "4i", 0.2029, 0, 0.6094], ["Ag", "4i", 0.3931, 0, 0.1823], ["Ag", "4i", 0.4061, 0, 0.6882], ["Ga", "2c", 0, 0, 0.5], ["Ga", "4i", 0.1984, 0, 0.1116]], "relaxed_in": "r²SCAN", "starting_structure": "a calculated one from the Alexandria database"}, "values": {"plasma_frequency_eV": 6.92, "rms_fermi_velocity_1e5_m_per_s": 10.1, "resistivity_times_mean_free_path_1e-16_ohm_m2": 11.0, "lowest_plasma_frequency_eV": 6.14, "highest_plasma_frequency_eV": 7.32, "resistivity_times_mean_free_path_along_best_axis_1e-16_ohm_m2": 9.84, "resistivity_times_mean_free_path_along_worst_axis_1e-16_ohm_m2": 13.4}, "ground_state": {"method": "r²SCAN", "program": "dft", "energy_above_hull_meV_per_atom": 40, "magnetic_order": "none"}, "notes_on_the_results": {"notes": ["The plasma frequency is 7.32 eV at 2° from c, 7.24 along b and 6.14 at 2° from the normal to the bc plane, with a root mean square of 6.92. On their own k-mesh, these sums have 0.30 states per eV and atom at the Fermi level.", "The resistivity times λ is 9.84 × 10⁻¹⁶ Ω m² at 2° from c, 10.4 along b and 13.4 at 2° from the normal to the bc plane, with a harmonic mean of 11.0."]}, "run_times": {"this_property": ["r²SCAN single point with band energies, 18 runs (10 atoms, 280 k-points): from 11 s (bands at 128 k-points) to 28 s (bands at 910 k-points) on 16 vCPUs (AMD EPYC), summing to 6.5 min.", "BoltzTraP2, band interpolation and Boltzmann transport, 4 runs (10 atoms, 5 bands): from 12 s (128 irreducible k-points) to 56 s (2,731 irreducible k-points) on 4 vCPUs (AMD EPYC), summing to 1.7 min.", "BoltzTraP2, band interpolation and Boltzmann transport (10 atoms, 5 bands, 7,352 irreducible k-points): 4.0 min on 32 vCPUs (AMD EPYC).", "Together these used 4.0 vCPU-hours."]}}